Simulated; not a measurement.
{"formula": "Tl2CdUBr8", "space_group": "P2/m", "property": "effective masses", "method": {"name": "r²SCAN+U without spin–orbit coupling or phonons, as the bare bands' conductivity masses, averaged over each edge's carriers at 300 K", "program": "The DFT code and BoltzTraP2 26.3.1"}, "notes": ["A carrier's mass is the harmonic mean over directions.", "The distance to the next band is the least at one k-point, among the states within 0.1 eV of the edge.", "A density-of-states mass is that of one band with both spins which would hold as many carriers.", "The moments are held in their order, which a real crystal may have lost at 300 K. Another order, even of nearly the same energy, can halve or double a heavy mass.", "These masses can depend strongly on the U, and with the same U two codes differed by a quarter in one of our tests. Real carriers in such a crystal may hop as small polarons, which are left out.", "In reality an actinide's 5f bands are much changed by spin–orbit coupling and by correlation, which are left out, so the figures for any edge that is made of them are only a rough guide.", "Coordinates of k are in the reciprocal axes of the conventional cell.", "The remaining notes are on the crystal's structure and ground state.", "The ground state's moments on uranium are the spins alone, without the orbital moments that spin–orbit coupling brings. The real moments on uranium, and their order, may be quite different, or they may vanish.", "In our tests on UO₂, CeO₂ and CeF₃, the gap in r²SCAN+U was about 1 to 3 eV too narrow (against the measured gaps in Chen and Kaltsoyannis, J. Phys. Chem. C 126, 11426, 2022; Lukens et al., Chemical Science, 2023; and Itoh et al., Journal of Luminescence, 2009).", "r²SCAN+U can choose the wrong magnetic order, or give one to a crystal that really has none."], "caution": "Some of these results are doubtful; see the notes after them.", "structure": {"cell": {"a": 7.047, "b": 8.747, "c": 7.299, "beta": 93.06}, "sites": [["Tl", "2i", 0, 0.2352, 0], ["Cd", "1g", 0.5, 0, 0.5], ["U", "1h", 0.5, 0.5, 0.5], ["Br", "2m", 0.3063, 0, 0.1927], ["Br", "2n", 0.2883, 0.5, 0.169], ["Br", "4o", 0.266, 0.2666, 0.6283]], "relaxed_in": "r²SCAN+U (U = 1 eV on uranium)", "starting_structure": "a calculated one from the Alexandria database"}, "values": {"electron_mass_mₑ": 11, "electron_masses_by_direction_mₑ": {"at 21° from [10−1]": 7.7, "at 19° from [101]": 10, "along b": 22}, "electron_density_of_states_mass_mₑ": 8.2, "effective_density_of_conduction_states_at_300_K_per_cm3": 5.9e+20, "conduction_bottom_at": "zone-boundary point k = (0, 0.5, 0.5)", "distance_to_the_next_conduction_band_of_its_spin_eV": 0.0, "distance_to_the_conduction_bottom_of_the_other_spin_eV": 1.01, "hole_mass_mₑ": 3.2, "hole_masses_by_direction_mₑ": {"at 6° from c": 1.8, "along b": 4.9, "at 6° from the normal to the bc plane": 5.2}, "hole_density_of_states_mass_mₑ": 2.7, "effective_density_of_valence_states_at_300_K_per_cm3": 1.1e+20, "valence_top_at": "Γ", "distance_to_the_next_valence_band_of_its_spin_eV": 0.03, "distance_to_the_valence_top_of_the_other_spin_eV": 0.13}, "ground_state": {"method": "r²SCAN+U", "program": "dft", "energy_above_hull_meV_per_atom": 70, "magnetic_order": "ferromagnetic", "kind_of_order_is_decided_in_this_method": false}, "notes_on_the_results": {"notes": ["HSE06 puts the conduction bottom near k = (0.45, 0, 0.32), so the electrons' masses may differ from these.", "HSE06 puts the valence top at zone-boundary point k = (0.5, 0.5, 0), so the holes' masses may differ from these.", "The gap of these bands, 1.59 eV, is well under HSE06's, 2.73, so their edges may be other states than the real ones, or have other shapes.", "The remaining notes are on the crystal's structure and ground state.", "The magnetic order is undecided, since the lowest states are too close to rank with confidence. The spins lie 7.0 Å or more apart and hardly couple, so they would be paramagnetic at all but the lowest temperatures.", "The gap depends on the order: in r²SCAN+U and on the same k-points, another state, with opposed spins and no net moment, has a gap that is 0.06 eV wider."], "on_the_method": {"known_error": "We have no test on magnets or on bands as narrow as its electrons' and holes', whose masses depend strongly on the functional and the U, and whose real carriers often hop as small polarons."}}, "run_times": {"this_property": ["r²SCAN+U single point with band energies, 6 runs (12 atoms, 96 k-points, spin-polarised): from 54 s (bands at 1 k-point) to 2.0 min (bands at 320 k-points) on 16 vCPUs (Intel Xeon), summing to 8.8 min.", "BoltzTraP2, band interpolation and Boltzmann transport (12 atoms, 8 bands, 435 irreducible k-points): 3 s on 4 vCPUs (AMD EPYC).", "Together these used 2.3 vCPU-hours."]}}